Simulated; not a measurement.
{"formula": "NaPrO2", "space_group": "I4_1/amd", "property": "point defect", "of": {"defect": "interstitial Na"}, "method": {"name": "HSE06 supercell at one k-point, with the atoms held where r²SCAN left them after a search in PBEsol, and corrected for its size", "program": "VASP 6.6.1, with our DFT code for the band gap and the permittivities, and pydefect 0.10.1 for the correction"}, "notes": ["Charges from +1 to −1 were calculated, in a supercell of 64 atoms whose images lie 9.6 Å apart. There, at one mean-value k-point, away from Γ, VASP relaxed four defect structures with PBEsol, and then, with r²SCAN, the best at each charge that the defect held. A relaxation stops, often at its first step in the second functional, once it is predicted to gain under 4 meV more in the first or 8 meV in the second, and that gain is counted. One that runs out of steps may have up to 50 meV left. The size correction (after Kumagai and Oba) uses a static permittivity of 14 to 27 by axis.", "Only its likeliest places were calculated, so a lower one may have been missed. Only the nearest neighbours are listed, so longer bonds may be left out.", "The remaining notes are on the crystal's structure and ground state.", "Pr is calculated as trivalent, with its 4f electrons held in the core, so their moment and levels are left out. Its PAW file is pslibrary's, regenerated with an added f projector that was set by agreement with VASP.", "Pr's filled 4f level can really lie above the anions' bands, and narrow the gap greatly.", "The gap in r²SCAN is usually too narrow, unless a real 4f level lies inside it."], "caution": "Some of these results are doubtful; see the notes after them.", "structure": {"origin_choice": 2, "cell": {"a": 4.784, "c": 11.135}, "sites": [["Na", "4a", 0, 0.75, 0.125], ["Pr", "4b", 0, 0.25, 0.375], ["O", "8e", 0, 0.25, 0.156]], "relaxed_in": "r²SCAN", "starting_structure": "a calculated one from the Materials Project"}, "values": {"host_band_gap_eV": 4.74, "stable_charges": [1, 0], "further_charges_may_be_stable": true, "transition_levels": [{"charges": "+1/0", "above_valence_band_eV": null, "below_conduction_band_eV": null}]}, "ground_state": {"method": "r²SCAN", "program": "our DFT code", "energy_above_hull_meV_per_atom": 0, "magnetic_order_without_4f_moments": "none"}, "notes_on_the_results": {"notes": ["VASP then ran HSE06 on two of the defect's structures and on the perfect cell, with the atoms held. Those are the states that were stable in r²SCAN or might become so, and the hybrid hasn't tested any other charge. The valence-band top is the perfect cell's highest level, moved by r²SCAN's step from its k-point to the true top, and the gap of 4.7 eV is HSE06's by our DFT code. The 4f electrons of Pr are held in the core, so any band edge, level or trapping that they would bring is left out.", "As the Fermi level rises through the gap, the defect's charge goes from +1 to 0. (+1/0) isn't settled: at a charge of 0, the search for a trapped electron found only one that has at most a quarter of its orbital on any one atom, and whose depth this method can't give. It isn't known whether the defect can turn negative.", "Counting from the valence-band top, the study from r²SCAN's energies, in the same gap, has (+1/0) not settled.", "At a charge of +1, it has 4 O at 2.20 to 2.64 Å and 2 Na at 2.49 Å, and 2 Na atoms have moved 0.7 Å away from it.", "In HSE06 some of the charge is in a band at a charge of 0, so that state is left out.", "These further numbers aren't settled. A state at a charge of 0 isn't counted, since some of the charge is in a band. If it is counted, then by HSE06's own states, at +1 and 0, (+1/0) lies 0.35 eV inside the conduction band. The energy of an electron in a wide orbital depends on the cell. At its one k-point, the perfect crystal's lowest empty level lies 0.66 eV above the conduction-band bottom, and the electron gains up to 0.13 eV by exchange with itself.", "HSE06 often makes so wide a gap too narrow, by a few tenths of an eV or, in the widest, by over 2 eV, so levels may lie further from one edge or both than is given, and one just inside the true gap may be missed.", "The remaining notes are on the crystal's structure and ground state.", "Learned potentials relaxed some other structures of this formula and put them higher, and DFT didn't calculate them, so one may still be lower."], "on_the_method": {"known_error": "This sort of defect wasn't checked systematically, but donors' levels deeper than 0.1 eV were 0.3 eV from measured ones on average, and anion vacancies' 0.5 eV."}}, "run_times": {"this_property": ["Our DFT code, r²SCAN single point (8 atoms, 75 k-points): 6 s on 4 vCPUs (Intel Xeon).", "Our DFT code, HSE06 single point with band energies (8 atoms, 75 k-points, bands at 2 k-points): 24 s on 16 vCPUs (AMD EPYC).", "Our DFT code, r²SCAN single point with band energies (8 atoms, 147 k-points, bands at 4 k-points): 8 s on 4 vCPUs (Intel Xeon).", "Our DFT code, r²SCAN DFPT Γ-point phonons, permittivity and Born charges with their ground state (8 atoms, 75 k-points, 144-point k-mesh for the field's response in a reduced basis, 384-point k-mesh for the sum of the electric susceptibility): 3.3 min on 4 vCPUs (AMD EPYC).", "pydefect, finite-size charge corrections, 8 runs: 2 to 5 s each on 4 vCPUs, summing to 22 s.", "Its runs, timed or not, include those on the perfect crystal, and the semilocal search for the defect's structures."]}}